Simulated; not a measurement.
{"formula": "SrCaSi2P4", "space_group": "I-4", "property": "piezoelectric response", "method": {"name": "r²SCAN, from the Berry phases and stresses of strained cells, the Born charges and the vibrations at Γ, at 0 K", "program": "dft", "known_error": "In our tests of r²SCAN on three crystals like wurtzite, d₃₃ was 2 to 20% from the measured one, and a soft crystal's coefficients, or those whose electrons' and atoms' parts largely cancel, can be much further off."}, "notes": ["The coefficients are the independent ones of one domain, in Voigt's notation, with x along a and y in the plane of a and b. e is for a held strain, and d for a free crystal. Both change sign in the inverted crystal.", "The remaining notes are on the crystal's structure and ground state.", "The gap in r²SCAN is typically 20 to 30% too narrow, by our tests."], "structure": {"cell": {"a": 6.72, "c": 7.911}, "sites": [["Sr", "2a", 0, 0, 0], ["Ca", "2c", 0, 0.5, 0.25], ["Si", "2b", 0, 0, 0.5], ["Si", "2d", 0, 0.5, 0.75], ["P", "8g", 0.1649, 0.2437, 0.6318]], "relaxed_in": "r²SCAN", "starting_structure": "a calculated one from the Open Quantum Materials Database"}, "values": {"largest_longitudinal_e_C_per_m2": null, "largest_longitudinal_d_pC_per_N": null, "largest_shear_d_pC_per_N": null, "size_of_hydrostatic_d_pC_per_N": null, "largest_longitudinal_g_mV_m_per_N": null, "largest_thickness_coupling_k2_percent": null, "largest_shear_thickness_coupling_k2_percent": null, "largest_clamped_film_e31f_C_per_m2": null, "largest_harvesting_figure_GPa": null, "e_C_per_m2": null, "d_pC_per_N": null}, "ground_state": {"method": "r²SCAN", "program": "dft", "energy_above_hull_meV_per_atom": 32, "magnetic_order": "none"}, "notes_on_the_results": {"notes": ["No reliable coefficients were found. With the atoms free, the lowest eigenvalue of the elastic constants, which counts a shear's constant twice, is −6.9 GPa. That rests on the vibration at 75 cm⁻¹, a small error in which would change it greatly, so the calculation can't tell whether the crystal is mechanically stable. The lowest eigenvalue belongs to a strain in the proportions ε₁ = 0.1, ε₂ = −0.1, ε₆ = 1, with x along a and y in the plane of a and b. What the strained cells gave in r²SCAN follows. Those numbers are for a cell that is held in this shape, and don't count as results. Elastic constants, with the atoms free and no field: C₁₁ = 144, C₁₂ = 57.6, C₁₃ = 40.7, C₃₃ = 55.6, C₄₄ = 29.3, C₆₆ = −0.5 and C₁₆ = −11.7 GPa. Piezoelectric stress coefficients, with x along a and y in the plane of a and b: e₁₄ = 0.41, e₁₅ = 0.07, e₃₁ = 0.67 and e₃₆ = 2.93 C/m²."]}, "run_times": {"this_property": ["r²SCAN DFPT Γ-point phonons, permittivity and Born charges with their ground state (8 atoms, 96 k-points, further k-points of its own for the field's response): 22 s on 16 vCPUs (AMD EPYC).", "r²SCAN single point with Berry-phase polarisation, 5 runs (8 atoms, 6×6×6 k-mesh): 14 to 28 s each on 4 vCPUs (AMD EPYC), summing to 1.8 min.", "Together these used 13 vCPU-minutes."]}}